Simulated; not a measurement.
{"material": "amorphous Si₀.₇Ca₀.₃O₁.₇ on GaAs", "family": "amorphous insulators on silicon, germanium and other cubic channels", "design": {"channel": "GaAs", "host": "Si", "guest": "Ca", "share": 0.3, "nitrogen": 0}, "what": "one cell of amorphous Si₀.₇Ca₀.₃O₁.₇", "formula": "Ca13O73Si30", "method": "Quenched from the melt with the learned potential PET-MAD, which also gave the vibrations, and relaxed with its cell in r²SCAN (our DFT code). The gap with vibrations is from one snapshot, so its difference from the gap at rest is noisy. A gap is at Γ. It passes over one filled level for every 20 anions, and up to as many empty ones that are spread over fewer than ten atoms. The optical permittivity is from r²SCAN in VASP.", "check_against_measurements": {"summary": "This method failed its check, against internal photoemission from one group on 12 channels and photoemission from seven groups on silicon. Between channels, a change in the insulator's conduction edge over the channel's valence edge was 0.68 eV off (root mean square), where 0.5 was allowed and predicting no change gives 0.70. A change of insulator was 0.69 eV off for electrons, against 0.64, and 0.87 for holes, against 0.92. Without silica, both were about twice as far off as predicting no change. Against internal photoemission, the conduction edges of insulators other than silica lay 0.5 eV too low on silicon, on average, and 0.5 eV too high on germanium. Barriers for holes were 0.7 eV too high on average, and Al₂O₃'s and HfO₂'s on silicon 0.9 to 2.3 eV too high. Nine of the alloy channels weren't compared, SiGe among them. The channel's gap, which the barrier for electrons subtracts, is unchecked, as are the density, the permittivity and the bonds.", "properties": {}}, "caveats": ["By our own rule, a cell is partly crystallised if its cations' strongest Bragg peak is over half a perfect crystal's. Glassy ones have 0.15 to 0.4 of it, and some lie between.", "The hybrid's gaps of these glasses can miss those of real films by about 2 eV either way. Silica's is 9.9 eV against a measured 8.9 (Afanas'ev and Stesmans, 2000)."], "quench_ps": 13.8, "partly_crystallised": false, "density_g_cm3": 2.363, "optical_permittivity_zz": 2.281, "gap_ev": {"r2scan": 4.768, "hse06": 5.633, "dielectric_dependent_pbe0": 9.003, "dielectric_dependent_pbe0_with_vibrations": 8.714}, "cations": {"Ca": {"anions_around": 5.692, "median_bond_angstrom": 2.372}, "Si": {"anions_around": 4.0, "median_bond_angstrom": 1.626}}, "largest_force_left_ev_angstrom": 0.023, "structure_from_learned_potential": {"lattice_angstrom": [[12.199, 0.0, 0.0], [0.0, 12.199, 0.0], [0.0, 0.0, 12.199]], "sites_fractional": [["O", 0.7533, 0.0631, 0.0493], ["Si", 0.9659, 0.1962, 0.7372], ["O", 0.2004, 0.2573, 0.4988], ["Si", 0.9787, 0.6287, 0.5407], ["Ca", 0.6531, 0.1087, 0.3344], ["O", 0.1851, 0.356, 0.1301], ["O", 0.6146, 0.4451, 0.9755], ["Ca", 0.1149, 0.4186, 0.4495], ["Ca", 0.8031, 0.887, 0.3816], ["O", 0.3751, 0.0367, 0.0007], ["O", 0.7221, 0.6431, 0.0682], ["O", 0.0442, 0.6027, 0.1975], ["O", 0.1709, 0.52, 0.9812], ["O", 0.4044, 0.6183, 0.107], ["Si", 0.703, 0.1884, 0.0719], ["O", 0.2746, 0.7346, 0.2292], ["O", 0.9561, 0.7775, 0.306], ["Si", 0.6889, 0.9546, 0.1006], ["O", 0.991, 0.9553, 0.9644], ["O", 0.185, 0.0205, 0.9158], ["O", 0.4971, 0.7283, 0.2646], ["Si", 0.3096, 0.5818, 0.4345], ["O", 0.2953, 0.8193, 0.6815], ["Ca", 0.1502, 0.2811, 0.9628], ["O", 0.068, 0.1867, 0.098], ["O", 0.0275, 0.6029, 0.4161], ["Ca", 0.0014, 0.5949, 0.0142], ["Ca", 0.1001, 0.9045, 0.5671], ["O", 0.2982, 0.1933, 0.8735], ["Si", 0.3428, 0.9417, 0.6676], ["O", 0.2604, 0.7125, 0.44], ["Ca", 0.1256, 0.7499, 0.7761], ["Si", 0.2474, 0.7994, 0.342], ["O", 0.0632, 0.503, 0.8083], ["O", 0.2524, 0.6087, 0.7918], ["Si", 0.7759, 0.3293, 0.7205], ["O", 0.4041, 0.845, 0.1043], ["O", 0.261, 0.5125, 0.3369], ["O", 0.8425, 0.6906, 0.903], ["O", 0.4691, 0.9549, 0.6149], ["Si", 0.9457, 0.0767, 0.5063], ["O", 0.9701, 0.1227, 0.6301], ["Si", 0.6871, 0.4023, 0.3162], ["O", 0.3833, 0.279, 0.6861], ["Si", 0.1597, 0.1749, 0.4068], ["O", 0.0693, 0.9276, 0.7556], ["Si", 0.9887, 0.4425, 0.7164], ["Si", 0.0286, 0.8832, 0.2667], ["O", 0.0871, 0.7569, 0.955], ["O", 0.8417, 0.2261, 0.774], ["O", 0.563, 0.9814, 0.0724], ["O", 0.724, 0.8547, 0.0216], ["Si", 0.594, 0.3386, 0.9043], ["Si", 0.3981, 0.7303, 0.1707], ["O", 0.0287, 0.3143, 0.7177], ["O", 0.6336, 0.1919, 0.1799], ["O", 0.0808, 0.8778, 0.1435], ["O", 0.9358, 0.3454, 0.4565], ["O", 0.7644, 0.3067, 0.5915], ["Si", 0.8247, 0.2829, 0.471], ["Si", 0.5281, 0.7065, 0.3922], ["O", 0.6614, 0.6861, 0.4031], ["O", 0.2747, 0.5305, 0.5495], ["O", 0.1152, 0.2487, 0.3077], ["O", 0.5064, 0.8152, 0.4652], ["O", 0.6419, 0.2282, 0.9602], ["Si", 0.3082, 0.0598, 0.8911], ["O", 0.2617, 0.013, 0.5926], ["O", 0.1334, 0.8677, 0.3521], ["Si", 0.357, 0.2999, 0.8088], ["Si", 0.768, 0.6035, 0.4143], ["Si", 0.532, 0.9424, 0.4975], ["O", 0.9743, 0.3547, 0.1986], ["O", 0.7109, 0.9501, 0.2304], ["O", 0.7214, 0.2861, 0.3798], ["O", 0.0049, 0.5093, 0.6028], ["O", 0.5692, 0.4341, 0.277], ["O", 0.769, 0.4175, 0.21], ["Ca", 0.3493, 0.1712, 0.5561], ["Si", 0.7927, 0.7401, 0.0153], ["Si", 0.4364, 0.9731, 0.0974], ["Si", 0.9727, 0.6433, 0.2971], ["O", 0.8449, 0.6429, 0.5177], ["O", 0.9494, 0.9852, 0.2748], ["O", 0.7247, 0.4811, 0.4216], ["Si", 0.8632, 0.373, 0.1275], ["O", 0.8425, 0.6125, 0.3048], ["O", 0.4677, 0.0422, 0.4191], ["O", 0.4063, 0.0384, 0.2103], ["O", 0.4646, 0.3285, 0.8797], ["O", 0.2688, 0.1056, 0.3657], ["O", 0.0378, 0.7249, 0.6049], ["O", 0.9098, 0.7787, 0.0787], ["Si", 0.0884, 0.2861, 0.1831], ["Ca", 0.579, 0.5409, 0.1283], ["Ca", 0.7625, 0.5286, 0.9112], ["Si", 0.0654, 0.0035, 0.8602], ["O", 0.8439, 0.147, 0.4569], ["O", 0.2573, 0.3902, 0.8335], ["O", 0.6651, 0.3554, 0.7875], ["O", 0.0252, 0.1326, 0.8387], ["O", 0.6561, 0.9721, 0.4759], ["O", 0.0666, 0.0897, 0.4474], ["O", 0.3619, 0.0011, 0.7873], ["Ca", 0.9316, 0.0753, 0.1134], ["Ca", 0.3558, 0.6507, 0.653], ["O", 0.8565, 0.4387, 0.7459], ["O", 0.925, 0.9486, 0.509], ["Ca", 0.2322, 0.5347, 0.158], ["Si", 0.1959, 0.5101, 0.8543], ["Si", 0.0201, 0.8381, 0.0301], ["Si", 0.3648, 0.0216, 0.3334], ["O", 0.8862, 0.4481, 0.0225], ["O", 0.4462, 0.6131, 0.4436], ["O", 0.8242, 0.2495, 0.0858], ["O", 0.3364, 0.8957, 0.3527]]}, "structure_after_r2scan": {"lattice_angstrom": [[11.908, 0.081, 0.174], [0.081, 12.306, 0.116], [0.174, 0.116, 12.142]], "sites_fractional": [["O", 0.7676, 0.0713, 0.0515], ["Si", 0.9554, 0.1894, 0.7417], ["O", 0.1916, 0.2586, 0.4727], ["Si", 0.9781, 0.6232, 0.548], ["Ca", 0.6593, 0.1164, 0.332], ["O", 0.2004, 0.3626, 0.1887], ["O", 0.5983, 0.4484, 0.9698], ["Ca", 0.1196, 0.426, 0.4478], ["Ca", 0.7962, 0.8877, 0.3751], ["O", 0.3639, 0.0353, 0.0041], ["O", 0.7069, 0.6512, 0.0602], ["O", 0.0525, 0.6059, 0.2018], ["O", 0.181, 0.4853, 0.9909], ["O", 0.4082, 0.6246, 0.1041], ["Si", 0.7094, 0.194, 0.071], ["O", 0.2775, 0.7405, 0.2279], ["O", 0.9561, 0.78, 0.3066], ["Si", 0.6949, 0.9631, 0.0948], ["O", 0.9833, 0.9379, 0.9613], ["O", 0.1761, 0.009, 0.9132], ["O", 0.5014, 0.7216, 0.2662], ["Si", 0.3067, 0.6006, 0.4499], ["O", 0.3097, 0.8065, 0.6855], ["Ca", 0.2481, 0.3035, 0.0177], ["O", 0.0906, 0.2217, 0.0764], ["O", 0.0307, 0.607, 0.4212], ["Ca", 0.0053, 0.583, 0.0199], ["Ca", 0.0953, 0.8976, 0.5623], ["O", 0.2955, 0.1808, 0.865], ["Si", 0.3464, 0.9315, 0.6698], ["O", 0.2528, 0.7281, 0.4423], ["Ca", 0.1303, 0.739, 0.7731], ["Si", 0.2477, 0.8089, 0.3378], ["O", 0.0617, 0.4902, 0.8159], ["O", 0.2541, 0.596, 0.8064], ["Si", 0.7704, 0.3317, 0.7203], ["O", 0.4215, 0.8494, 0.1062], ["O", 0.2674, 0.529, 0.352], ["O", 0.841, 0.6948, 0.8963], ["O", 0.4746, 0.9549, 0.6156], ["Si", 0.9374, 0.0734, 0.5103], ["O", 0.9535, 0.1177, 0.6342], ["Si", 0.6764, 0.4059, 0.3208], ["O", 0.3917, 0.265, 0.6757], ["Si", 0.1458, 0.1683, 0.3939], ["O", 0.0682, 0.9154, 0.7509], ["Si", 0.9895, 0.4333, 0.7214], ["Si", 0.0269, 0.8851, 0.2577], ["O", 0.0923, 0.742, 0.9548], ["O", 0.8295, 0.2277, 0.78], ["O", 0.5707, 0.9953, 0.0511], ["O", 0.736, 0.8631, 0.0195], ["Si", 0.5878, 0.3398, 0.9029], ["Si", 0.4058, 0.734, 0.17], ["O", 0.0233, 0.3042, 0.7156], ["O", 0.6319, 0.1984, 0.177], ["O", 0.0842, 0.8666, 0.1362], ["O", 0.9354, 0.3539, 0.4471], ["O", 0.7649, 0.3105, 0.591], ["Si", 0.8257, 0.2873, 0.4683], ["Si", 0.5301, 0.715, 0.3958], ["O", 0.6655, 0.6932, 0.4102], ["O", 0.269, 0.5505, 0.5664], ["O", 0.0753, 0.2107, 0.2907], ["O", 0.5109, 0.83, 0.4531], ["O", 0.6499, 0.236, 0.9587], ["Si", 0.3016, 0.0497, 0.8893], ["O", 0.2606, 0.0007, 0.5952], ["O", 0.1317, 0.8791, 0.3435], ["Si", 0.3569, 0.284, 0.7978], ["Si", 0.7669, 0.6017, 0.4204], ["Si", 0.5343, 0.9511, 0.4948], ["O", 0.9753, 0.3733, 0.19], ["O", 0.6991, 0.9535, 0.2265], ["O", 0.718, 0.2913, 0.3816], ["O", 0.0104, 0.5036, 0.6077], ["O", 0.5544, 0.4322, 0.284], ["O", 0.7587, 0.4241, 0.2101], ["Ca", 0.336, 0.1643, 0.5474], ["Si", 0.7911, 0.7415, 0.011], ["Si", 0.4445, 0.978, 0.0918], ["Si", 0.9768, 0.647, 0.3017], ["O", 0.8408, 0.63, 0.5275], ["O", 0.9457, 0.9874, 0.2554], ["O", 0.7111, 0.4854, 0.4233], ["Si", 0.8576, 0.3817, 0.1257], ["O", 0.8462, 0.6105, 0.3104], ["O", 0.4634, 0.049, 0.4188], ["O", 0.4196, 0.0446, 0.2052], ["O", 0.4561, 0.3138, 0.8827], ["O", 0.2623, 0.1036, 0.3529], ["O", 0.0311, 0.7203, 0.6105], ["O", 0.9101, 0.7598, 0.0801], ["Si", 0.0868, 0.295, 0.1859], ["Ca", 0.5778, 0.5374, 0.1308], ["Ca", 0.7522, 0.5391, 0.9034], ["Si", 0.0571, 0.9898, 0.8547], ["O", 0.845, 0.1532, 0.4537], ["O", 0.2591, 0.377, 0.8246], ["O", 0.6521, 0.362, 0.7808], ["O", 0.0055, 0.1138, 0.8394], ["O", 0.6603, 0.9839, 0.4724], ["O", 0.0666, 0.0809, 0.4585], ["O", 0.3624, 0.9865, 0.7909], ["Ca", 0.9587, 0.0913, 0.0915], ["Ca", 0.3754, 0.6375, 0.6753], ["O", 0.8527, 0.4372, 0.7481], ["O", 0.9137, 0.9473, 0.5061], ["Ca", 0.2373, 0.5454, 0.173], ["Si", 0.1958, 0.4916, 0.8587], ["Si", 0.0201, 0.8238, 0.0279], ["Si", 0.3676, 0.0256, 0.3267], ["O", 0.8699, 0.4593, 0.0198], ["O", 0.4464, 0.6291, 0.4601], ["O", 0.8304, 0.2568, 0.0878], ["O", 0.3414, 0.9001, 0.3427]]}, "run_times": ["r²SCAN and HSE06 on the channel's crystal in our DFT code (8 atoms): 46 s on 16 vCPUs (Intel Xeon).", "melt, quench and vibrations of the glass with PET-MAD, 6 runs (116 atoms): 2,373 to 3,043 s each on 4 vCPUs (AMD EPYC).", "r²SCAN relaxation of the glass in our DFT code, 6 runs (116 atoms): 282 to 1,093 s each on 16 vCPUs (AMD EPYC, Intel Xeon).", "levels of the glass in our DFT code, once with HSE06 and twice with dielectric-dependent PBE0, 6 runs (116 atoms): 269 to 482 s each on 16 vCPUs (AMD EPYC, Intel Xeon).", "melt and quench of the insulator on the channel with PET-MAD, 10 runs (243 atoms): 839 to 1,523 s each on 16 vCPUs (AMD EPYC, Intel Xeon).", "r²SCAN relaxation of the stack in our DFT code, 10 runs (243 atoms): 170 to 645 s each on 16 vCPUs (AMD EPYC, Intel Xeon)."]}